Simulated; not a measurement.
{"formula": "Co3B7O13Cl", "space_group": "R3c", "property": "refractive index and optical absorption", "method": {"name": "r²SCAN+U by independent particles, moved to HSE06's gap, without excitons, local fields, phonons or spin–orbit coupling", "program": "dft", "known_error": "We have no test on magnets, and in our tests on 54 other crystals with direct gaps over 1.2 eV, it missed the refractive index measured below the gap by 3% on average."}, "notes": ["In a magnet one shift for all transitions is crude, and those within an ion's own shell, which colour many such crystals, are missing.", "The onsets share the error of HSE06's gap. In our tests on 44 magnetic insulators of 3d metals, HSE06 missed the measured gap, mostly an edge of absorption, by 0.7 eV on average, and was usually too wide.", "The remaining notes are on the crystal's structure and ground state.", "In our tests on oxides, the gap in r²SCAN with a U missed measured ones by 0.5 eV on average, and was about as often too wide as too narrow.", "r²SCAN+U can choose the wrong magnetic order, or give one to a crystal that really has none."], "caution": "Some of these results are doubtful; see the notes after them.", "values": {"refractive_index_at_long_wavelengths": 1.74, "electronic_permittivity": 3.03, "refractive_index_at_589_nm": 1.76, "refractive_index_at_589_nm_by_polarisation": {"across c": 1.76, "along c": 1.74}, "birefringence_at_long_wavelengths": 0.02, "birefringence_at_589_nm": 0.021, "abbe_number": 60, "onset_of_direct_absorption_at_1_per_μm_eV": 5.05, "onset_above_band_gap_eV": 0.11, "onset_of_direct_absorption_at_10_per_μm_eV": 6.13, "direct_absorption_at_589_nm_per_μm": 0, "efficiency_of_an_ideal_solar_cell_0.5_μm_thick_by_direct_absorption_percent": 0.0}, "structure": {"cell": {"a": 8.546, "c": 21.026}, "sites": [["Co", "18b", 0.0384, 0.5177, 0], ["B", "6a", 0, 0, 0.1085], ["B", "18b", 0.0037, 0.5017, 0.2564], ["B", "18b", 0.1019, 0.2043, 0.4783], ["O", "6a", 0, 0, 0.4956], ["O", "18b", 0.0002, 0.1601, 0.6115], ["O", "18b", 0.0229, 0.2212, 0.9191], ["O", "18b", 0.0259, 0.4377, 0.6949], ["O", "18b", 0.0709, 0.3759, 0.1372], ["Cl", "6a", 0, 0, 0.2736]], "relaxed_in": "r²SCAN+U (U = 2.3 eV on Co)", "starting_structure": "a calculated one from the Materials Project"}, "ground_state": {"method": "r²SCAN+U", "program": "dft", "energy_above_hull_meV_per_atom": 0, "magnetic_order": "antiferromagnetic"}, "notes_on_the_results": {"notes": ["Every transition is moved up by 1.16 eV, which makes the least direct gap 4.94 eV, as in HSE06. That is also its band gap.", "The transition across r²SCAN+U's least direct gap, at Γ, is forbidden or nearly so: its Kane energy 2|p|²/m is under 0.01 eV. No transition at that point up to 3.0 eV higher has a mean Kane energy of 1 eV.", "Some polarisation reaches 1 per μm at 5.03 eV, and at 5.11 eV all of them do, a spread of 0.08 eV. By axis, it is first reached at 5.06 eV across c and 5.03 eV along c.", "Up to 12 eV, the mean ε₂, smoothed by 0.1 eV, has a peak of 0.84 at 6.3 eV.", "The order of its spins splits polarisations that the given structure makes alike, so the spread of the onsets is unsure, and the birefringence may owe something to that order."]}, "run_times": {"this_property": ["HSE06 single point with band energies (48 atoms, 16 k-points, bands at 3 k-points, spin-polarised): 3.4 min on 16 vCPUs (AMD EPYC).", "r²SCAN+U single point with independent-particle optics (48 atoms, 108 k-points, 298 bands, k·p interpolation between the k-points, spin-polarised): 10 min on 16 vCPUs (AMD EPYC).", "r²SCAN+U single point with independent-particle optics (48 atoms, 108 k-points, 1 k-point for the optics, 101 empty bands, spin-polarised): 11 min on 16 vCPUs (AMD EPYC).", "Together these used 6.6 vCPU-hours."]}}